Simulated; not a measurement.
{"formula": "ScTaNi2Pt4", "space_group": "Pmm2", "property": "plasma frequency and Fermi velocity", "method": {"name": "r²SCAN", "program": "The DFT code and BoltzTraP2 26.3.1", "known_error": "In our tests on 28 metals, its plasma frequencies missed the measured ones by 13% in the median and were mostly too high, most of all in the magnets Fe and FeSn, at 1.7 and 2.6 times the measured."}, "notes": ["BoltzTraP2 interpolated the bands from 1044 irreducible k-points. The sums over the Fermi surface are at 300 K, without spin–orbit coupling. The plasma frequency is Drude's, unscreened. All electrons are taken to have one mean free path λ, which isn't calculated. Correlations that make electrons heavier are left out.", "These are the figures of the magnetic order that is given, and can change much with that order."], "caution": "The crystal's structure or ground state is in some doubt; see the notes after the results.", "values": {"plasma_frequency_eV": 3.09, "rms_fermi_velocity_1e5_m_per_s": 3.16, "resistivity_times_mean_free_path_1e-16_ohm_m2": 18.1, "lowest_plasma_frequency_eV": 2.63, "highest_plasma_frequency_eV": 3.46, "resistivity_times_mean_free_path_along_best_axis_1e-16_ohm_m2": 13.8, "resistivity_times_mean_free_path_along_worst_axis_1e-16_ohm_m2": 26.4}, "structure": {"cell": {"a": 4.411, "b": 5.5, "c": 4.852}, "sites": [["Sc", "1a", 0, 0, 0], ["Ta", "1d", 0.5, 0.5, 0.3128], ["Ni", "1b", 0, 0.5, 0.983], ["Ni", "1c", 0.5, 0, 0.3507], ["Pt", "2g", 0, 0.249, 0.4816], ["Pt", "2h", 0.5, 0.2554, 0.8337]], "relaxed_in": "r²SCAN", "starting_structure": "a calculated one from the Open Quantum Materials Database"}, "ground_state": {"method": "r²SCAN", "program": "dft", "energy_above_hull_meV_per_atom": 56, "magnetic_order": "antiferromagnetic", "kind_of_order_is_decided_in_this_method": false}, "notes_on_the_results": {"notes": ["The plasma frequency is 3.46 eV along a, 3.12 along b and 2.63 along c, with a root mean square of 3.09. On their own k-mesh, these sums have 0.54 states per eV and atom at the Fermi level.", "The resistivity times λ is 13.8 × 10⁻¹⁶ Ω m² along a, 18.1 along b and 26.4 along c, with a harmonic mean of 18.1.", "The remaining notes are on the crystal's structure and ground state.", "The magnetic order is undecided, since the lowest states are too close to rank with confidence. Only some starts reach its moments, and DFT often gives such a metal moments that the real one lacks, so this one's may not be real."]}, "run_times": {"this_property": ["r²SCAN single point with band energies, 10 runs (16 atoms, 378 k-points, spin-polarised): from 64 s (bands at 196 k-points) to 2.3 min (bands at 320 k-points) on 16 vCPUs (AMD EPYC), summing to 17 min.", "BoltzTraP2, band interpolation and Boltzmann transport, 4 runs (16 atoms): from 7 s (22 bands, 392 irreducible k-points) to 10 s (22 bands, 1,044 irreducible k-points) on 4 vCPUs (AMD EPYC), summing to 36 s.", "Together these used 4.4 vCPU-hours."]}}